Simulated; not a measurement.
{"formula": "Ca2Y5Fe2", "space_group": "Cmce", "property": "Bader charges", "method": {"name": "r²SCAN, with Bader's analysis of the density", "program": "our DFT code", "known_error": "In our tests on over 100 crystals, our DFT code's and VASP's mean charges of an element differed by 0.01 e in the median, and by about 0.3 e at most, in perchlorates, where our DFT code's match a calculation with all the electrons."}, "notes": ["Sites are numbered by element in the order of the structure's list, and are given only where an element's atoms differ by 0.05 e or more.", "A range is over the atoms of one site, which the magnetic order or its distortion makes unlike.", "A Bader charge is not an oxidation state: in a salt it's usually smaller, and in an alloy it also counts how the atoms share the space.", "Our own script averages the atoms' charges, and gives any maximum of the density on a bond between two like atoms of a non-metal or metalloid to those atoms.", "Electrons between the atoms, as in an electride, count as an atom's unless the density has a maximum there.", "The remaining notes are on the crystal's structure and ground state.", "r²SCAN puts the magnetic metals Cr, Fe and Co too low in energy beside many of their compounds, so one that has been made can seem unstable, most of all where that element is among its competing phases.", "r²SCAN can give a metal moments that are too large, or that the real one lacks, and can choose the wrong order."], "caution": "The crystal's structure or ground state is in some doubt; see the notes after the results.", "structure": {"cell": {"a": 20.384, "b": 7.392, "c": 7.365}, "sites": [["Ca", "8d", 0.2328, 0, 0], ["Y", "4a", 0, 0, 0], ["Y", "16g", 0.1003, 0.1825, 0.3188], ["Fe", "8f", 0, 0.1074, 0.6074]], "relaxed_in": "r²SCAN", "starting_structure": "a calculated one from the Alexandria database"}, "values": {"mean_charges_e": {"Ca": 0.87, "Y": 0.52, "Fe": -2.17}, "charges_of_unlike_sites_e": {"Y1": {"from": 0.49, "to": 0.57}, "Y2": {"from": 0.43, "to": 0.59}, "Fe": {"from": -2.2, "to": -2.15}}, "mean_basin_volumes_Å3": {"Ca": 25.7, "Y": 32.4, "Fe": 32.0}}, "ground_state": {"method": "r²SCAN", "program": "our DFT code", "energy_above_hull_meV_per_atom": 117, "magnetic_order": "antiferromagnetic"}, "notes_on_the_results": {"notes": ["The remaining notes are on the crystal's structure and ground state.", "In its magnetic order, a distortion strains the crystal by up to 0.8% and shifts atoms by up to 0.06 Å, which is averaged out in the structure that is given."]}, "run_times": {"this_property": ["Our DFT code, r²SCAN single point with Bader charges, with its SCF unconverged (36 atoms, 96 k-points, spin-polarised): 51 min on 16 vCPUs (Intel Xeon).", "Our DFT code, r²SCAN single point with Bader charges (36 atoms, 96 k-points, spin-polarised): 84 min on 32 vCPUs (Intel Xeon).", "Together these used 58 vCPU-hours."]}}